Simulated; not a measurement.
{"material": "amorphous Ta₃₂Zr₃₁Hf₂₅Si₁₂ oxide", "family": "amorphous high-κ oxides", "design": {"base": "Ta", "second": "Hf", "second_percent": 25, "third": "Zr", "third_percent": 31, "fourth": "Si", "fourth_percent": 12, "nitrogen": 0}, "nominal_atomic_percent": {"Hf": 7.91, "O": 68.35, "Si": 3.8, "Ta": 10.13, "Zr": 9.81}, "method": "One cell of this glass, which learned potentials quenched from the melt and DFT then relaxed. One cell's values scatter about the glass's. Springs kept the hot anions from pairing. So fast a quench leaves more disorder than a real glass has, and the composition may really crystallise or unmix. VASP then calculated the cells in r²SCAN+rVV10 at one k-point, without spin. A learned potential proposes how the ions follow a strain or a field, and directions in which it slides are pinned. That can leave one cell's modulus a fifth too high. The moduli are Voigt's averages, an upper bound. Neighbours are counted within 1.32 times the cation's usual distance to its three nearest anions, and their means are over the cations. The mean bond length averages each kind of bond's median. The formation energy is from the elements' crystals and molecules, with no correction. The electrons' responses are plain r²SCAN's. The spectrum is of independent electrons on a finer mesh, with the empty bands raised by HSE06's shift. Tauc's line is fitted where α is 30,000 to 200,000 per cm, and no gap is given where it ends well below the cells' lowest transitions. The index is at 633 nm, from ε∞ in a finite field, with that spectrum's dispersion.", "check_against_measurements": {"summary": "Against measurements on dense films and bulk glasses of oxides and oxynitrides, this method's mean error, and its root-mean-square error in a change, were: density 1% low and 5% (45 cases); Young's modulus 18% low and 21% (29 cases); index 1% high and 3% (34 cases); dielectric constant κ 3% low and 37% (76 cases); Tauc gap 13% low and 23% (31 cases, and 1 with no value). Over amorphous materials of all sorts, they were 1% high and 2% for 50 bond lengths, and 1% high and 13% for 53 coordination numbers. No formation energy or thermal conductivity was compared.", "properties": {"density": {"bar": "met", "least_change_taken_as_resolved": "12%"}, "Young's modulus": {"bar": "missed, with an error in a change of 21% (23% among films), against a bar of 11% and 64% for predicting no change", "least_change_taken_as_resolved": "26%"}, "refractive index": {"bar": "missed, with an error in a change of 4.1% among films, against a bar of 3.5% and 19% for predicting no change", "least_change_taken_as_resolved": "7%"}, "dielectric constant κ": {"bar": "missed, with an error in a change of 37% (45% among films), against a bar of 15% and 90% for predicting no change", "least_change_taken_as_resolved": "57%"}, "Tauc gap": {"bar": "missed, with an error in a change of 23%, against a bar of 9% and 39% for predicting no change", "least_change_taken_as_resolved": "26%"}, "mean bond length": {"bar": "missed, with an error in a change of 2.7% among films, against a bar of 2% and 22% for predicting no change", "least_change_taken_as_resolved": "4%"}, "mean coordination number": {"bar": "missed, with an error in a change of 13% (15% among films), against a bar of 10% and 69% for predicting no change", "least_change_taken_as_resolved": "17%"}}}, "known_limit": "In the comparison with measurements, five of nine films with much La or Zr had a calculated κ of 1.6 to 1.8 times the measured one, though two of LaLuO₃ had a third too little. So a rise in κ that comes from adding either may not be real.", "atoms_in_the_cell": {"Hf": 8, "O": 69, "Si": 4, "Ta": 10, "Zr": 10}, "density_g_per_cm3": 6.594, "youngs_modulus_gpa": 112.447, "mean_coordination": 5.812, "mean_bond_length_angstrom": 2.023, "formation_energy_ev_per_atom": -3.367, "static_dielectric_constant": 16.962, "refractive_index": 2.03, "tauc_gap_ev": 5.012, "bulk_modulus_gpa": 96.55, "shear_modulus_gpa": 43.054, "electronic_dielectric_constant": 3.985, "hse06_gap_between_levels_at_gamma_ev": 4.926, "failures": [], "structure_from_the_learned_potential": {"cubic_cell_side_angstrom": 11.095, "positions_angstrom": {"Hf": [[3.371, 7.253, 7.228], [9.545, 3.223, 2.75], [3.336, 1.789, 1.042], [8.924, 6.619, 7.464], [8.718, 0.428, 9.816], [4.869, 8.077, 1.698], [0.334, 4.157, 7.506], [7.988, 6.601, 2.794]], "O": [[0.844, 2.353, 8.052], [8.591, 0.481, 6.217], [5.149, 7.542, 6.331], [10.091, 10.488, 2.013], [7.278, 1.542, 8.842], [5.999, 3.595, 4.458], [8.055, 7.03, 9.279], [4.725, 1.141, 2.571], [1.416, 5.934, 1.108], [1.072, 10.308, 3.893], [9.425, 2.51, 9.709], [2.109, 5.058, 3.912], [1.483, 8.852, 1.735], [0.024, 8.708, 11.063], [0.589, 4.058, 5.452], [1.885, 1.965, 10.385], [10.463, 3.987, 1.228], [8.198, 8.22, 6.444], [7.95, 4.482, 10.268], [3.832, 9.724, 2.527], [7.27, 5.192, 1.622], [2.944, 3.198, 2.638], [7.036, 6.272, 4.579], [2.406, 1.68, 5.059], [4.498, 3.708, 6.607], [1.678, 5.757, 7.012], [4.198, 5.826, 8.275], [4.564, 8.868, 10.98], [8.862, 2.552, 4.613], [10.324, 0.037, 8.382], [3.403, 7.098, 2.729], [9.058, 4.955, 3.642], [5.01, 10.807, 8.423], [0.178, 9.672, 6.182], [10.731, 0.427, 10.721], [4.754, 5.998, 0.905], [0.227, 2.418, 3.184], [9.52, 3.014, 6.968], [10.338, 6.282, 5.967], [5.814, 3.978, 9.049], [6.87, 2.647, 6.639], [10.194, 6.439, 10.964], [3.09, 3.879, 0.228], [5.147, 1.197, 5.555], [7.316, 0.432, 0.24], [11.007, 1.213, 5.622], [3.253, 8.665, 8.52], [5.513, 2.876, 0.797], [7.914, 2.328, 2.1], [3.21, 3.472, 8.729], [1.91, 0.022, 7.555], [3.243, 10.127, 5.129], [1.806, 0.638, 1.607], [10.115, 8.242, 8.354], [8.626, 9.491, 10.92], [7.638, 5.132, 7.004], [0.609, 7.203, 3.485], [6.889, 7.966, 1.569], [6.829, 10.874, 2.807], [1.96, 10.491, 10.158], [5.469, 8.57, 3.768], [9.877, 5.046, 8.437], [8.072, 8.561, 3.801], [4.285, 0.511, 10.964], [0.927, 4.401, 9.642], [9.526, 7.643, 1.967], [7.905, 10.265, 8.359], [6.307, 10.04, 5.691], [2.284, 7.554, 5.432]], "Si": [[5.484, 2.755, 5.742], [4.485, 4.264, 8.15], [9.528, 1.775, 5.884], [2.231, 3.504, 9.992]], "Ta": [[9.423, 8.006, 10.104], [0.261, 7.373, 1.445], [0.962, 6.146, 5.142], [0.939, 0.716, 8.994], [1.432, 11.038, 5.583], [0.551, 10.515, 0.963], [6.559, 8.161, 5.268], [3.852, 10.079, 9.765], [6.455, 1.34, 1.584], [1.668, 3.06, 4.097]], "Zr": [[9.507, 9.828, 6.971], [6.128, 4.66, 0.117], [4.943, 10.689, 4.049], [2.377, 8.774, 3.662], [7.719, 4.329, 5.165], [6.523, 0.333, 7.305], [10.031, 4.361, 10.501], [7.891, 3.427, 8.459], [8.247, 9.578, 2.054], [3.055, 5.241, 1.93]]}}, "structure_relaxed_by_dft": {"cubic_cell_side_angstrom": 11.056, "positions_angstrom": {"Hf": [[3.366, 7.237, 7.209], [9.349, 3.16, 2.655], [3.294, 1.833, 1.036], [8.849, 6.574, 7.454], [8.712, 0.397, 9.788], [4.86, 8.052, 1.709], [0.305, 4.172, 7.472], [7.995, 6.602, 2.8]], "O": [[0.793, 2.352, 8.03], [8.567, 0.475, 6.194], [5.118, 7.505, 6.302], [10.02, 10.486, 2.03], [7.262, 1.524, 8.87], [6.022, 3.601, 4.436], [8.028, 6.99, 9.281], [4.645, 1.198, 2.631], [1.455, 5.912, 1.107], [1.047, 10.255, 3.875], [9.446, 2.463, 9.675], [2.079, 5.01, 3.895], [1.486, 8.821, 1.75], [0.089, 8.686, 11.011], [0.584, 4.02, 5.431], [1.915, 1.987, 10.352], [10.406, 4.006, 1.26], [8.174, 8.176, 6.415], [7.942, 4.423, 10.255], [3.8, 9.714, 2.519], [7.291, 5.196, 1.608], [2.858, 3.18, 2.586], [7.052, 6.266, 4.596], [2.388, 1.649, 4.976], [4.505, 3.769, 6.556], [1.681, 5.728, 6.998], [4.165, 5.828, 8.292], [4.612, 8.875, 10.958], [8.77, 2.493, 4.536], [10.305, 11.053, 8.366], [3.384, 7.074, 2.753], [9.015, 4.912, 3.609], [4.994, 10.895, 8.43], [0.192, 9.625, 6.179], [10.752, 0.405, 10.692], [4.757, 6.023, 0.924], [0.099, 2.389, 3.143], [9.439, 3.037, 6.874], [10.277, 6.136, 5.994], [5.797, 3.964, 9.019], [6.813, 2.593, 6.647], [10.243, 6.389, 10.921], [3.108, 3.923, 0.189], [5.088, 1.214, 5.539], [7.385, 0.232, 0.304], [10.977, 1.231, 5.592], [3.328, 8.674, 8.522], [5.429, 2.944, 0.845], [7.76, 2.258, 1.922], [3.204, 3.44, 8.652], [1.924, 0.027, 7.546], [3.216, 10.073, 5.144], [1.798, 0.667, 1.629], [10.114, 8.153, 8.294], [8.681, 9.422, 10.842], [7.557, 5.097, 7.02], [0.571, 7.145, 3.48], [6.869, 7.942, 1.545], [6.695, 10.826, 2.754], [2.088, 10.541, 10.178], [5.406, 8.523, 3.752], [9.797, 5.002, 8.43], [8.007, 8.564, 3.758], [4.568, 0.581, 0.073], [0.932, 4.407, 9.588], [9.492, 7.645, 1.911], [7.875, 10.224, 8.32], [6.274, 10.024, 5.682], [2.275, 7.504, 5.417]], "Si": [[5.456, 2.769, 5.705], [4.479, 4.27, 8.115], [9.486, 1.77, 5.813], [2.246, 3.531, 9.93]], "Ta": [[9.459, 7.932, 10.057], [0.276, 7.331, 1.436], [0.955, 6.094, 5.119], [0.941, 0.731, 8.974], [1.437, 10.991, 5.566], [0.545, 10.476, 1.038], [6.538, 8.154, 5.225], [3.898, 10.062, 9.734], [6.245, 1.233, 1.426], [1.563, 3.01, 4.043]], "Zr": [[9.463, 9.775, 6.943], [6.116, 4.671, 0.127], [4.911, 10.7, 4.031], [2.39, 8.736, 3.667], [7.738, 4.322, 5.168], [6.516, 0.388, 7.263], [10.015, 4.3, 10.476], [7.864, 3.41, 8.447], [8.155, 9.6, 1.944], [3.078, 5.222, 1.939]]}}, "run_times": ["melt and quench on the learned potential PET-MAD-S 1.6 (with VASP's single points, to correct its pressure), 6 runs (98 to 101 atoms): 6,723 to 8,337 s each on 4 vCPUs (AMD EPYC).", "r²SCAN+rVV10 relaxation in VASP, 6 runs (98 to 101 atoms): 375 to 1,309 s each on 16 vCPUs (AMD EPYC, Intel Xeon).", "r²SCAN response to a field in VASP, 4 runs (98 to 101 atoms): 1,952 to 2,870 s each on 16 vCPUs (AMD EPYC).", "r²SCAN+rVV10 force constants in VASP, 4 runs (98 to 101 atoms): 676 to 858 s each on 16 vCPUs (AMD EPYC, Intel Xeon).", "r²SCAN+rVV10 elastic constants in VASP, 6 runs (98 to 101 atoms): 1,033 to 1,793 s each on 16 vCPUs (AMD EPYC, Intel Xeon).", "HSE06 levels in VASP, 4 runs (98 to 101 atoms): 238 to 367 s each on 16 vCPUs (AMD EPYC, Intel Xeon).", "r²SCAN optical spectrum in VASP, 4 runs (98 to 101 atoms): 762 to 871 s each on 16 vCPUs (AMD EPYC)."]}